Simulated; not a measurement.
{"formula": "V2Pt9In", "space_group": "P4/mmm", "property": "magnetocrystalline anisotropy and orbital moments", "method": {"name": "r²SCAN with spin–orbit coupling, in the projected form, by second variation, summed by tetrahedra", "program": "dft", "known_error": "On 20 ferromagnetic metals in our tests, given their measured structures and orders, it had the measured easy direction for 16 and the anisotropy constant within a factor of two for 10, but another order can reverse its sign. r²SCAN has no unique form for spins that can tilt. On 60 random magnets with small cells, in the DFT code but with smearing, older PAW data and coarser k-meshes, the spin–orbit part in its multicollinear form, which we trust less, differed from the projected form's by a median of 21%, and had the other sign for 6. In the projected form, second variation came within 10% of self-consistent runs for 56 of the 58 of those that had both."}, "notes": ["With so heavy an element, second variation can be a third off a self-consistent result.", "The anisotropy is for 0 K, and includes the dipolar energy. We haven't tested the orbital moments against measurements.", "An element's sites are numbered as they come in the structure.", "The remaining notes are on the crystal's structure and ground state.", "r²SCAN can give a metal moments that are too large, or that the real one lacks, and can choose the wrong order."], "structure": {"cell": {"a": 3.923, "c": 11.885}, "sites": [["V", "2g", 0, 0, 0.3331], ["Pt", "1c", 0.5, 0.5, 0], ["Pt", "2e", 0, 0.5, 0.5], ["Pt", "2h", 0.5, 0.5, 0.3383], ["Pt", "4i", 0, 0.5, 0.1779], ["In", "1a", 0, 0, 0]], "relaxed_in": "r²SCAN", "starting_structure": "a calculated one from the Alexandria database"}, "values": {"anisotropy_constant_MJ_per_m3": 2.31, "anisotropy_energy_meV_per_magnetic_atom": 1.3, "easy_axis": "c", "direction_is_clear_of_the_k_point_error": true, "orbital_moments_μB": {"spins along c": {"V": 0.042, "Pt1": 0.019, "Pt3": 0.055, "Pt4": 0.019}, "spins along a": {"V": 0.041, "Pt1": 0.017, "Pt3": 0.041, "Pt4": 0.015}}}, "ground_state": {"method": "r²SCAN", "program": "dft", "energy_above_hull_meV_per_atom": 2, "magnetic_order": "antiferromagnetic"}, "notes_on_the_results": {"notes": ["In the calculated order, spins are parallel out to 3.92 Å, and opposed in all of the V–V pairs at 3.97 Å and in none at 5.55 Å. The real crystal's pattern can be another.", "Spin–orbit coupling is added to the collinear state by second variation. In r²SCAN the spin moments within atomic spheres are V ±1.44, Pt1 ±0.03, Pt3 ±0.05 μB.", "The easy axis is c. Spins at right angles to it, along a, cost 1.32 meV per magnetic atom more, so K = 2.31 MJ/m³, to within about 0.07 from the k-points and how they are summed.", "In meV per magnetic atom, the energy along a less that along c is made of +1.34 from spin–orbit coupling in second variation with smearing, −0.01 from removing the smearing and −0.01 from the dipolar fields between the atoms (without a sample's shape). Half the change in each element's spin–orbit energy is V −0.04, Pt +1.23, In +0.01. That splits what two elements cause together equally between them, and would add up to the first part if second order were exact.", "Orbital moments are means over a site's atoms, projected on orthogonalised (Löwdin) atomic orbitals, in second variation, and positive where parallel to the atom's spin.", "The dipolar part is summed over the spin density of the run without spin–orbit coupling. It leaves out each atom's field on itself, taking an atom to be all the points that lie nearest to it.", "In its projected form, r²SCAN sees the spin density only along the direction that is being tested, so a tilt of the spins away from that direction has no exchange field.", "The finest k-mesh has 2,646 points. The directions' energies are summed on it by tetrahedra, which have no smearing but converge more slowly with the k-mesh. The density, the spin and orbital moments and the elements' shares have a Gaussian smearing of 0.1 eV. The PAW data and the cutoff, of 627 eV, are the defaults of the DFT code."]}, "run_times": {"this_property": ["r²SCAN single point (24 atoms, 98 k-points, spin-polarised): 95 s on 8 vCPUs (Intel Xeon).", "NumPy and SciPy, dipolar sum over the spin density: 24 s on 8 vCPUs (Intel Xeon).", "r²SCAN single point with force-theorem magnetic anisotropy, continued from the converged state, 3 runs (24 atoms, 98 k-points, spin-polarised): from 2.6 min to 16 min (2,646-point k-mesh for the non-self-consistent bands) on 8 vCPUs (Intel Xeon), summing to 30 min.", "Together these used 4.2 vCPU-hours."]}}